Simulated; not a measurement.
{"formula": "Cu5P", "space_group": "Cmmm", "property": "Bader charges", "method": {"name": "r²SCAN, with Bader's analysis of the density", "program": "our DFT code", "known_error": "In our tests on over 100 crystals, our DFT code's and VASP's mean charges of an element differed by 0.01 e in the median, and by about 0.3 e at most, in perchlorates, where our DFT code's match a calculation with all the electrons."}, "notes": ["Sites are numbered by element in the order of the structure's list, and are given only where an element's atoms differ by 0.05 e or more.", "A Bader charge is not an oxidation state: in a salt it's usually smaller, and in an alloy it also counts how the atoms share the space.", "Our own script averages the atoms' charges, and gives any maximum of the density on a bond between two like atoms of a non-metal or metalloid to those atoms.", "Electrons between the atoms, as in an electride, count as an atom's unless the density has a maximum there."], "structure": {"cell": {"a": 3.581, "b": 10.832, "c": 3.604}, "sites": [["Cu", "2a", 0, 0, 0], ["Cu", "4i", 0, 0.3318, 0], ["Cu", "4j", 0, 0.1637, 0.5], ["P", "2c", 0.5, 0, 0.5]], "relaxed_in": "r²SCAN", "starting_structure": "a calculated one from the Alexandria database"}, "values": {"mean_charges_e": {"Cu": 0.12, "P": -0.62}, "charges_of_unlike_sites_e": {"Cu1": 0.2, "Cu2": 0.1, "Cu3": 0.11}, "mean_basin_volumes_Å3": {"Cu": 11.0, "P": 15.1}}, "ground_state": {"method": "r²SCAN", "program": "our DFT code", "energy_above_hull_meV_per_atom": 64, "magnetic_order": "none"}, "run_times": {"this_property": ["Our DFT code, r²SCAN single point with Bader charges (6 atoms, 1,344 k-points): 27 s on 4 vCPUs (AMD EPYC)."]}}